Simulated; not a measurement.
{"subject": "Diffusion of one W adatom on Ru(0001) with a quarter monolayer of O", "series": ["Adatoms on Ru(0001) with a quarter monolayer of O, in which the adatom changes", "W adatoms on Ru(0001), with a quarter monolayer of an adsorbate, in which the adsorbate changes"], "substrate": "The cell has Ru₆₄O₄ and one adatom, in 10.79 × 10.79 Å at 60°, and is 23.1 Å high. It was cut from the hcp crystal (a = 2.697 Å in r²SCAN+rVV10, and r²SCAN+rVV10's c/a of 1.577), with close-packed rows along x, and its lowest 32 atoms are held. The added element's arrangement is a chosen model, p(2×2) and begun in the hcp hollows, and wasn't compared with others, such as mixed, clustered or misfitted ones. The clean slab was relaxed in each semilocal method, also from one random shake, which found nothing lower by over 0.02 eV. No other reconstruction was tried, whatever the real face does.", "method": {"r²SCAN+rVV10": "Plane-wave PAW in the DFT code, with a cutoff of 570 eV (the middle of a smooth one), 3 × 3 k-points centred on Γ, Gaussian smearing of 0.15 eV extrapolated to zero, and a dipole correction. Sites and saddles were run without spin, unless a test of each found a lower magnetic state. Each site and saddle is converged to 0.03 eV/Å on DFT's own forces, and each saddle's DFT curvature along its path is negative or nearly zero, unless a doubt says otherwise. Forces had an SCF tolerance of 1e-6 eV an atom, which is looser than the default. Each energy had the default, and the program's search for lower electronic states. In a magnetic slab that search keeps the order of the slab's moments.", "PBEsol": "Converged in the same way at its own lattice constant (-0.2%), with a cutoff of 510 eV. Its points began at r²SCAN+rVV10's, and it had no search of its own for other sites or paths.", "RPBE": "Converged in the same way at its own lattice constant (+1.4%), with a cutoff of 510 eV. r²SCAN+rVV10's points didn't give its barriers, so it had a search of its own, from those paths.", "search": "The learned potential PET-MAD-S v1.6.0, corrected to this case's 34 r²SCAN+rVV10 points, proposed the structures. From 10 unlike places it found 7 sites and traced 15 paths between sites. Exchange with the surface's atoms isn't covered. Every energy here is DFT's, but which sites a saddle joins, and the stability of each point in other directions, rest on that corrected potential.", "left_out": "The energies have no zero-point or thermal part, and no spin–orbit coupling. The cell is neutral, and the surface has no defects but those named."}, "known_errors": ["No measurement on a strained, capped, alloyed or partly covered metal was compared. Against 87 measured barriers on flat faces, mostly of metals, r²SCAN+rVV10's median error is 26% (0.08 eV), more often too high than too low, which misses our mark of 20%. Between cases that share an adatom or a substrate and differ by over 0.1 eV, it has the right order in 169 of 186 pairs, with a mean error of 47% of the mean difference. The measurements have errors too, and those of different laboratories sometimes differ severalfold. On the 67 that all three have, the median errors are 25% in r²SCAN+rVV10, 26% in PBEsol and 19% in RPBE.", "Against 26 measured adsorption energies of metal atoms, nearly all on metals, r²SCAN+rVV10's median error is 26% (0.53 eV; always guessing the measured median gives 15%), and it binds too strongly in 21. That misses our mark of 10%.", "A harder search from other starts, begun on another potential, was made for 24 random cases of this sort. It changed none of 31 barriers by over 0.03 eV, and 2 more had a value in only one of the searches. Rearranged structures are only met by chance, and it met one over 0.1 eV below the usual search's lowest in 1 of those cases. In one its lowest site was 1.6 eV (20%) higher.", "In 15 random cases on flat metals, two more layers with a finer k-mesh and more vacuum changed barriers by a mean of 0.01 eV (2% of their mean size) and at most 0.03 eV, and adsorption energies by a mean of 0.04 eV (1% or less of their mean size) and at most 0.14 eV. In 1 case the larger cell gave no barrier. In one more the two cells' lowest sites were unlike structures, 2.8 eV apart.", "In 11 random cases on flat metals, a wider cell changed barriers by a mean of 0.01 eV (3% of their mean size) and at most 0.07 eV, and adsorption energies by a mean of 0.04 eV (1% of their mean size) and at most 0.11 eV. In one more the two cells' lowest sites were unlike structures, 1.1 eV apart."], "meanings": "An adsorption energy is from the clean slab and the free atom, and is negative where the atom binds. A barrier for hopping is the highest saddle on the lowest route that was found from the adatom's lowest site to a copy of it, less that site's energy. A structure counts as rearranged, and not as a site, if an atom of the slab has left its place, or if the adatom lies over 2 Å below where it would touch the slab from above (by covalent radii). The capping O isn't counted in that height, so a site may lie between the caps or under them. At a site the O may have moved to the next hollow, but not off the slab.", "doubts": ["Some of these results are doubtful; see the notes after them."], "energies_eV": {"barrier for hopping, in the easiest direction": {"r²SCAN+rVV10": 1.484, "PBEsol": 1.336, "RPBE": 1.686}, "adsorption energy": {"r²SCAN+rVV10": -7.59, "PBEsol": -8.24, "RPBE": -7.521}, "adsorption energy in the rearranged structure": {"r²SCAN+rVV10": -8.039}}, "agreement_between_methods": ["The barrier for hopping spans 0.350 eV among these 3 methods, or 23% of their mean size.", "The adsorption energy spans 0.719 eV among these 3 methods, or 9% of their mean size.", "They agree on the sign of each energy that more than one of them gives."], "routes_in_r²SCAN+rVV10": {"barrier for hopping, in the easiest direction": "Routes of this height span the whole plane. On the corrected potential one of them has 7 moves, of 1.7, 0.0, 0.9, 0.9, 0.9, 0.0 and 1.7 Å, and advances by (-2.7, 4.7) Å. A move of under 0.3 Å is the surface's own rearrangement, such as a dimer's flip."}, "sites_and_saddles_in_r²SCAN+rVV10": {"lowest site": {"nearest_neighbours_A": "3 O at 1.81, 3 Ru at 2.59", "height_over_the_clean_slab's_outermost_atom_A": 0.89, "most_displaced_atom_of_the_slab": "O, by 1.67 Å, with its neighbours 1 W at 1.81 Å", "adatom's_Bader_charge_e": 2.17, "adatom's_Hirshfeld_moment_muB": 0.0, "change_in_the_work_function_eV": -0.06, "atoms_around_the_adatom_A": "W 0.00 0.00 0.00; O -1.56 0.90 0.15; O 1.56 0.90 0.15; O 0.00 -1.80 0.15; Ru 1.42 0.82 -2.00; Ru -1.42 0.82 -1.99; Ru 0.00 -1.64 -2.00; Ru 2.69 -1.55 -2.10; Ru 0.00 3.11 -2.10; Ru -2.69 -1.55 -2.10"}, "saddle of the hop": {"energy_over_the_lowest_site_eV": 1.484, "nearest_neighbours_A": "2 O at 1.83, 2 Ru at 2.43, 1 Ru at 2.69", "height_over_the_clean_slab's_outermost_atom_A": 0.75, "most_displaced_atom_of_the_slab": "O, by 1.53 Å, with its neighbours 1 W at 1.83 Å", "adatom's_Bader_charge_e": 1.57, "adatom's_Hirshfeld_moment_muB": 0.0, "change_in_the_work_function_eV": -0.13, "adatom's_rough_share_of_the_motion_along_the_path": 0.81, "atoms_around_the_adatom_A": "W 0.00 0.00 0.00; O -1.11 1.43 0.26; O 0.69 -1.68 0.26; Ru 0.62 -1.39 -1.90; Ru -0.89 1.23 -1.90; Ru 1.77 1.02 -1.76; Ru -2.11 -1.22 -1.89; O 3.25 1.87 -0.73; Ru 3.22 -1.28 -1.96; Ru 0.50 3.43 -1.96; Ru -0.82 -0.47 -4.00"}, "rearranged structure": {"energy_over_the_lowest_site_eV": -0.449, "nearest_neighbours_A": "1 O at 1.71, 2 O at 1.82, 1 Ru at 2.53", "height_over_the_clean_slab's_outermost_atom_A": 1.05, "most_displaced_atom_of_the_slab": "O, by 2.93 Å, with its neighbours 1 W at 1.71 Å", "adatom's_Bader_charge_e": 2.35, "adatom's_Hirshfeld_moment_muB": 0.0, "change_in_the_work_function_eV": 0.7, "atoms_around_the_adatom_A": "W 0.00 0.00 0.00; O 0.90 0.52 1.37; O -0.17 -1.81 -0.15; O -1.65 0.76 -0.15; Ru 1.03 0.60 -2.23; Ru -0.36 -1.83 -2.22; Ru -1.77 0.60 -2.22; Ru -0.36 2.86 -2.25; Ru 2.30 -1.74 -2.25; Ru -3.05 -1.76 -2.26"}}, "in_the_other_searches": {"RPBE": {"lowest site": {"nearest_neighbours_A": "3 O at 1.82, 3 Ru at 2.63", "size_of_the_adatom's_moment_muB": 0.0}, "saddle of the easiest hop": {"nearest_neighbours_A": "1 O at 1.73, 1 Ru at 2.43, 1 Ru at 2.53, 1 Ru at 2.59", "size_of_the_adatom's_moment_muB": 0.0}}}, "clean_surface": {"work_function_eV": {"r²SCAN+rVV10": 5.3, "PBEsol": 5.3, "RPBE": 5.07}, "top_layer's_d_band_centre_from_the_Fermi_level_eV": {"r²SCAN+rVV10": {"Ru": -1.76}}, "largest_Hirshfeld_moment_of_an_atom_muB": {"r²SCAN+rVV10": 0.21, "PBEsol": 0.0, "RPBE": 0.0}}, "free_atom": {"moment_muB": {"r²SCAN+rVV10": 6.0, "PBEsol": 6.0, "RPBE": 6.0}, "note": "Each is that method's lowest state, while the real atom has 4 unpaired electrons (by ASE's table)."}, "notes_on_the_results": {"doubts": ["The search in RPBE ended with a site or path that DFT hadn't converged and that might change a barrier.", "In RPBE the routes are those of an earlier round of the search. The last round's corrected potential lost one of them, or put its site or top at a point that DFT hadn't converged, within 0.1 eV.", "The search met a structure in which the atom has gone beneath the surface, or displaced or reacted with its atoms, and which is 0.45 eV lower in r²SCAN+rVV10 and 0.61 eV lower in RPBE. So any barriers are those of a metastable adatom, and the barrier to that structure, which wasn't calculated, may be lower.", "In r²SCAN+rVV10 and RPBE a path between sites that is lower than the hop leads down into a rearranged structure, on the corrected potential. It wasn't counted as a hop, so the atom may well sink or react before it hops, and no rates are given.", "The clean slab is magnetic in r²SCAN+rVV10 (up to 0.21 μB on an atom), but not in PBEsol and RPBE. That magnetism may be an error of the functional, which its values then carry."]}, "run_times": ["r²SCAN+rVV10 relaxation of a bulk metal in the DFT code (2 atoms): 12 s on 8 vCPUs (AMD EPYC).", "r²SCAN+rVV10 relaxation of a clean slab (68 atoms): 830 s on 16 vCPUs (AMD EPYC).", "search for sites and paths on the learned potential PET-MAD-S v1.6.0 (69 atoms): 827 s on 8 vCPUs (AMD EPYC).", "r²SCAN+rVV10 single points that steer the search in the DFT code, 8 runs (69 atoms): 68 to 1,142 s each on 16 vCPUs (AMD EPYC, AMD EPYC 9755, Intel Xeon, Intel Xeon 6975P-C).", "search for sites and paths on the learned potential PET-MAD-S v1.6.0, corrected to the DFT points so far, 5 runs (69 atoms): 1,310 to 7,722 s each on 8 vCPUs (AMD EPYC, Intel Xeon).", "search for sites and paths on the learned potential PET-MAD-S v1.6.0, corrected to the DFT points so far, 5 runs (69 atoms): 1,079 to 1,656 s each on 16 vCPUs (AMD EPYC, Intel Xeon).", "r²SCAN+rVV10 points that settle a minimum, and its search for lower states, in the DFT code, 2 runs (69 atoms): 3,225 to 5,132 s each on 16 vCPUs (AMD EPYC 9755, Intel Xeon).", "r²SCAN+rVV10 points that settle a saddle, and its search for lower states, in the DFT code (69 atoms): 2,457 s on 16 vCPUs (Intel Xeon).", "r²SCAN+rVV10 single point of a clean slab, with the search for lower states, in the DFT code (68 atoms): 844 s on 16 vCPUs (AMD EPYC).", "r²SCAN+rVV10 states of a free atom in the DFT code (1 atoms): 43 s on 8 vCPUs (AMD EPYC).", "r²SCAN+rVV10 single points for the adatom's vibrations in the DFT code, 2 runs (69 atoms): 390 to 479 s each on 16 vCPUs (AMD EPYC, Intel Xeon).", "PBEsol relaxation of a bulk metal in the DFT code (2 atoms): 8 s on 8 vCPUs (AMD EPYC).", "PBEsol relaxation of a clean slab, 2 runs (68 atoms): 23 to 225 s each on 16 vCPUs (AMD EPYC).", "PBEsol single point of a clean slab, with the search for lower states, in the DFT code (68 atoms): 221 s on 16 vCPUs (AMD EPYC).", "PBEsol states of a free atom in the DFT code (1 atoms): 14 s on 8 vCPUs (AMD EPYC).", "PBEsol points that settle a minimum, and its search for lower states, in the DFT code (69 atoms): 329 s on 16 vCPUs (AMD EPYC).", "PBEsol points that settle a saddle, and its search for lower states, in the DFT code (69 atoms): 424 s on 16 vCPUs (AMD EPYC).", "RPBE relaxation of a bulk metal in the DFT code (2 atoms): 8 s on 8 vCPUs (AMD EPYC).", "RPBE relaxation of a clean slab, 2 runs (68 atoms): 22 to 273 s each on 16 vCPUs (AMD EPYC).", "RPBE single point of a clean slab, with the search for lower states, in the DFT code (68 atoms): 249 s on 16 vCPUs (AMD EPYC).", "RPBE states of a free atom in the DFT code (1 atoms): 16 s on 8 vCPUs (AMD EPYC).", "RPBE points that settle a minimum, and its search for lower states, in the DFT code, 4 runs (69 atoms): 307 to 761 s each on 16 vCPUs (AMD EPYC, Intel Xeon).", "RPBE points that settle a saddle, and its search for lower states, in the DFT code, 8 runs (69 atoms): 120 to 897 s each on 16 vCPUs (AMD EPYC, Intel Xeon).", "RPBE single points that steer the search in the DFT code, 8 runs (69 atoms): 37 to 330 s each on 16 vCPUs (AMD EPYC, AMD EPYC 9755, Intel Xeon)."]}